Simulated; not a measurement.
{"formula": "CsKPb2As2", "space_group": "P3m1", "property": "refractive index and optical absorption", "method": {"name": "r²SCAN+rVV10 by independent particles, moved to HSE06's gap, without excitons, local fields, phonons or spin–orbit coupling", "program": "dft", "known_error": "In our test on PbTe, whose gap spin–orbit coupling nearly closes, this method falsely made it a solar cell of 28% efficiency."}, "notes": ["The onsets share the error of HSE06's gap. In our tests on 56 compounds of Tl, Pb or Bi, HSE06 without spin–orbit coupling missed the measured gap by 0.5 eV on average, and was usually too wide.", "Coordinates of k are in the reciprocal axes of the conventional cell.", "The remaining notes are on the crystal's structure and ground state.", "The ground state's two gaps alone don't show whether spin–orbit coupling has inverted the bands.", "Without spin–orbit coupling, the gap in r²SCAN+rVV10 of a compound of Pb, Bi or Po can be far wider than the real one, as it is in PbTe and Bi₂Te₃.", "With spin–orbit coupling a gap in r²SCAN+rVV10 is usually too narrow, unless the bands are inverted, so it needn't be nearer the real one than the gap without."], "caution": "Some of these results are doubtful; see the notes after them.", "values": {"refractive_index_at_long_wavelengths": 3.28, "electronic_permittivity": 10.8, "refractive_index_at_589_nm": 3.77, "refractive_index_at_589_nm_by_polarisation": {"across c": 4.09, "along c": 3.02}, "birefringence_at_long_wavelengths": 0.437, "birefringence_at_589_nm": 1.073, "abbe_number": null, "onset_of_direct_absorption_at_1_per_μm_eV": 0.88, "onset_above_band_gap_eV": 0.18, "onset_of_direct_absorption_at_10_per_μm_eV": 1.69, "direct_absorption_at_589_nm_per_μm": 23, "efficiency_of_an_ideal_solar_cell_0.5_μm_thick_by_direct_absorption_percent": 19.7}, "structure": {"cell": {"a": 4.309, "c": 12.964}, "sites": [["Cs", "1a", 0, 0, 0], ["K", "1b", "1/3", "2/3", 0.4983], ["Pb", "1c", "2/3", "1/3", 0.2906], ["Pb", "1c", "2/3", "1/3", 0.7619], ["As", "1a", 0, 0, 0.6581], ["As", "1b", "1/3", "2/3", 0.1875]], "relaxed_in": "r²SCAN+rVV10", "starting_structure": "a calculated one from the Open Quantum Materials Database"}, "ground_state": {"method": "r²SCAN+rVV10", "program": "dft", "energy_above_hull_meV_per_atom": 10, "magnetic_order": "none"}, "notes_on_the_results": {"notes": ["Spin–orbit coupling takes much of HSE06's least direct gap, so this spectrum, which lacks it, may be far from the real one.", "Every transition is moved up by 0.11 eV, which makes the least direct gap 0.88 eV, as in HSE06. The band gap in HSE06 is 0.70 eV, and without phonons nothing is absorbed between the two.", "The transition across r²SCAN+rVV10's least direct gap, at a point near k = (0.05, 0, 0), is allowed: its Kane energy 2|p|²/m is 2.04 eV, as a mean over polarisations (1.7 across c and 2.7 along c).", "Up to 8 eV, the mean ε₂, smoothed by 0.1 eV, has a peak of 16 at 3.3 eV.", "Light of 589 nm lies above the direct gap, so the index there is the real part of a complex one, which we haven't tested and which can change fast with the wavelength. The mean index doesn't rise from 656 nm to 486, where it is 3.81 and 3.57, so it has no Abbe number.", "Sunlight (AM1.5G) offers 60.8 mA/cm² above the band gap of 0.70 eV, of which a film 500 nm thick on a mirror, with no reflection at its front, absorbs 51.3 by direct transitions. With only the radiative loss of a perfect absorber with that gap, a film's efficiency would be 19.7%.", "Spin–orbit coupling, which is left out, narrows the least direct gap by 0.38 eV, and may move the onsets by as much. A solar cell's efficiency could be far from this one.", "Spin–orbit coupling may invert these bands, which would make this spectrum's edge false."]}, "run_times": {"this_property": ["HSE06 single point with band energies (6 atoms, 144 k-points, bands at 6 k-points): 58 s on 16 vCPUs (Intel Xeon).", "r²SCAN+rVV10 single point with independent-particle optics (6 atoms, 192 k-points, 75 bands, k·p interpolation between the k-points): 65 s on 4 vCPUs (Intel Xeon).", "r²SCAN+rVV10 single point with independent-particle optics (6 atoms, 192 k-points, 1 k-point for the optics, 11 empty bands): 48 s on 4 vCPUs (Intel Xeon).", "Together these used 23 vCPU-minutes."]}}